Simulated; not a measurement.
{"material": "MgSe/Al₀.₁₈₇₅Ga₀.₈₁₂₅As₀.₃₁₂₅Sb₀.₆₈₇₅ on InP(110)", "family": "junctions between semiconductors of different families", "design": {"substrate": "InP", "face": "110", "first": "MgSe", "second": "Al0.1875Ga0.8125As0.3125Sb0.6875"}, "junction": "MgSe/Al₀.₁₈₇₅Ga₀.₈₁₂₅As₀.₃₁₂₅Sb₀.₆₈₇₅ on InP(110)", "substrate": "InP", "face": "110", "method": "VASP. Each layer is strained to the substrate's lattice and relaxed in r²SCAN+rVV10. Its band edges are HSE06's, plus the shift that spin–orbit coupling gives the valence edge in r²SCAN. A superlattice of the two, relaxed in r²SCAN, lines them up. An alloy's conduction edge is the centre of its lowest unfolded valley. Its valence edge comes from the centre of its cell's three top levels, split again by the standard three-band formula, with its parents' calculated splitting under this strain and the cell's own strength of spin–orbit coupling.", "check_against_measurements": {"summary": "Against 14 measured junctions between families, the barrier for holes missed by 0.38 eV on average and by up to 0.75. Ten have germanium or its tin alloy as one side, six of them from one laboratory, and all ten steps came out too large in size. Only two join a III–V to a II–VI, and both came out about 0.2 eV too small. The other two, with silicon and copper chloride, came out 0.6 eV too small, and silicon-rich layers were left out of these rules after that was seen. Ten were measured on (001), where the offset depends on the interface's make-up, and all were calculated on (110). Barriers for electrons missed by 0.34 on average, their changes were no better than predicting none, and the gaps weren't scored.", "properties": {"barrier for holes": {"bar": "missed, with values 0.38 eV off on average against a bar of 0.34, though its error in a change is 0.17 where predicting no change has 0.49", "least_change_taken_as_resolved": "0.65 eV"}}, "failed": {"barrier for electrons": "an error in a change of 0.34 eV, against a bar of 0.17 and 0.33 for predicting no change"}}, "limits": "The atoms are at rest and the interfaces abrupt. Each layer is taken as coherent and uniform, whether or not it could be grown so. This method's gaps are mostly too small, by up to about 0.3 eV in cubic III–V compounds, 0.5 in cubic II–VI ones and 0.9 in ZnO, so it can close a narrow gap that is really open. Real interfaces between families mix and dope each other, which is left out. Against the centre of the top levels in cells of 256 atoms, in r²SCAN without spin–orbit coupling, an alloy's valence edge was mostly within 0.04 eV, but up to 0.12 too low in alloys of very unlike anions, whose highest, partly localised level lay up to 0.18 above it. The small cell also mixes the valleys, so the conduction edge can lie 0.3 eV above the cell's lowest level, and is then uncertain by about 0.1.", "definition": "A barrier is the step in energy that a carrier meets in passing from the first layer into the second, as the mean of the superlattice's two interfaces. For electrons it is the second layer's conduction edge less the first's, and for holes the first layer's valence edge less the second's.", "barriers_eV": {"HSE06": {"electrons": -0.081, "holes": -2.479}, "HSE06 with spin–orbit coupling": {"electrons": -0.081, "holes": -2.533}}, "alignment_as_calculated": "of type I, with both carriers in the second layer, though its smaller barrier is near enough to zero for the method's error to change the type", "first_layer": {"material": "MgSe", "cell": "four atoms", "unstrained_a_by_Vegards_law_A": 5.934, "mean_strain_in_plane_percent": -0.83, "strain_along_growth_axis_percent": 0.78, "mean_tensile_stress_in_plane_GPa": -0.6, "mean_bond_lengths_A": {"Mg–Se": 2.562}, "band_gap_eV": {"HSE06": 3.644, "HSE06 with spin–orbit coupling": 3.533}, "HSE06_valleys_above_conduction_edge_eV": {"Γ": [-0.0], "X": [0.62, 0.62, 0.6], "Δ": [0.81, 0.81, 0.79], "L": [1.65, 1.65, 1.58, 1.58]}, "r2SCAN_splitting_of_top_two_valence_bands_eV": 0.054, "structure_before_relaxing": {"cell_A": [[4.161, 0.0, 0.0], [0.0, 5.885, 0.0], [0.0, 0.0, 4.217]], "symbols": ["Mg", "Se", "Mg", "Se"], "positions_A": [[0.0, 0.0, 1.054], [0.0, 1.471, 3.163], [2.081, 2.942, 3.163], [2.081, 4.414, 1.054]]}, "structure_after_relaxing": {"cell_A": [[4.161, 0.0, 0.0], [0.0, 5.885, 0.0], [0.0, 0.0, 4.229]], "symbols": ["Mg", "Se", "Mg", "Se"], "positions_A": [[-0.0, 0.008, 1.057], [0.0, 1.463, 3.172], [2.081, 2.95, 3.172], [2.081, 4.406, 1.057]]}}, "second_layer": {"material": "Al0.1875Ga0.8125As0.3125Sb0.6875", "cell": "one special quasirandom structure of 32 atoms", "unstrained_a_by_Vegards_law_A": 5.974, "mean_strain_in_plane_percent": -1.49, "strain_along_growth_axis_percent": 1.0, "mean_tensile_stress_in_plane_GPa": -2.0, "mean_bond_lengths_A": {"Al–As": 2.485, "Al–Sb": 2.626, "Ga–As": 2.477, "Ga–Sb": 2.612}, "band_gap_eV": {"HSE06": 1.084, "HSE06 with spin–orbit coupling": 0.919}, "HSE06_valleys_above_conduction_edge_eV": {"L": [0.26, 0.25, 0.0, 0.02], "Γ": [0.02], "Δ": [0.38, 0.38, 0.19], "X": [0.42, 0.45, 0.21]}, "splitting_of_top_two_valence_bands_from_its_parents_under_this_strain_eV": 0.113, "small_cells_own_highest_level_above_the_valence_edge_eV": 0.005, "structure_before_relaxing": {"cell_A": [[8.323, 0.0, 0.0], [0.0, 11.77, 0.0], [0.0, 0.0, 8.525]], "symbols": ["Al", "Sb", "Ga", "Sb", "Ga", "Sb", "Ga", "As", "Al", "As", "Ga", "Sb", "Ga", "As", "Ga", "Sb", "Ga", "Sb", "Ga", "Sb", "Ga", "Sb", "Ga", "Sb", "Ga", "Sb", "Al", "Sb", "Ga", "As", "Ga", "As"], "positions_A": [[0.0, 0.0, 1.066], [0.0, 1.471, 3.197], [2.081, 2.942, 3.197], [2.081, 4.414, 1.066], [0.0, 0.0, 5.328], [0.0, 1.471, 7.459], [2.081, 2.942, 7.459], [2.081, 4.414, 5.328], [0.0, 5.885, 1.066], [0.0, 7.356, 3.197], [2.081, 8.828, 3.197], [2.081, 10.299, 1.066], [0.0, 5.885, 5.328], [0.0, 7.356, 7.459], [2.081, 8.828, 7.459], [2.081, 10.299, 5.328], [4.161, 0.0, 1.066], [4.161, 1.471, 3.197], [6.242, 2.942, 3.197], [6.242, 4.414, 1.066], [4.161, 0.0, 5.328], [4.161, 1.471, 7.459], [6.242, 2.942, 7.459], [6.242, 4.414, 5.328], [4.161, 5.885, 1.066], [4.161, 7.356, 3.197], [6.242, 8.828, 3.197], [6.242, 10.299, 1.066], [4.161, 5.885, 5.328], [4.161, 7.356, 7.459], [6.242, 8.828, 7.459], [6.242, 10.299, 5.328]]}, "structure_after_relaxing": {"cell_A": [[8.323, 0.0, 0.0], [0.0, 11.77, 0.0], [0.0, 0.0, 8.533]], "symbols": ["Al", "Sb", "Ga", "Sb", "Ga", "Sb", "Ga", "As", "Al", "As", "Ga", "Sb", "Ga", "As", "Ga", "Sb", "Ga", "Sb", "Ga", "Sb", "Ga", "Sb", "Ga", "Sb", "Ga", "Sb", "Al", "Sb", "Ga", "As", "Ga", "As"], "positions_A": [[0.008, 0.021, 1.054], [0.003, 1.475, 3.249], [2.089, 3.062, 3.322], [2.069, 4.465, 1.049], [-0.096, -0.091, 5.355], [0.008, 1.475, 7.423], [2.075, 3.044, 7.343], [2.063, 4.494, 5.351], [0.002, 6.092, 1.067], [0.0, 7.337, 3.243], [1.986, 8.757, 3.206], [2.064, 10.2, 1.044], [0.075, 5.961, 5.345], [0.002, 7.341, 7.432], [2.079, 8.681, 7.448], [2.07, 10.221, 5.345], [4.145, -0.018, 1.07], [4.161, 1.453, 3.241], [6.234, 3.007, 3.198], [6.263, 4.484, 1.047], [4.269, -0.126, 5.34], [4.159, 1.454, 7.433], [6.249, 2.983, 7.461], [6.239, 4.48, 5.346], [4.168, 5.994, 0.96], [4.157, 7.34, 3.223], [6.346, 8.806, 3.32], [6.25, 10.203, 1.05], [4.063, 5.907, 5.42], [4.159, 7.345, 7.425], [6.247, 8.734, 7.362], [6.266, 10.2, 5.354]]}}, "superlattice_before_relaxing": {"cell_A": [[8.323, 0.0, 0.0], [0.0, 11.77, 0.0], [0.0, 0.0, 33.981]], "symbols": ["Mg", "Se", "Mg", "Se", "Mg", "Se", "Mg", "Se", "Mg", "Se", "Mg", "Se", "Mg", "Se", "Mg", "Se", "Mg", "Se", "Mg", "Se", "Mg", "Se", "Mg", "Se", "Mg", "Se", "Mg", "Se", "Mg", "Se", "Mg", "Se", "Mg", "Se", "Mg", "Se", "Mg", "Se", "Mg", "Se", "Mg", "Se", "Mg", "Se", "Mg", "Se", "Mg", "Se", "Mg", "Se", "Mg", "Se", "Mg", "Se", "Mg", "Se", "Mg", "Se", "Mg", "Se", "Mg", "Se", "Mg", "Se", "Al", "Sb", "Ga", "Sb", "Ga", "Sb", "Ga", "As", "Al", "As", "Ga", "Sb", "Ga", "As", "Ga", "Sb", "Ga", "Sb", "Ga", "Sb", "Ga", "Sb", "Ga", "Sb", "Ga", "Sb", "Al", "Sb", "Ga", "As", "Ga", "As", "Al", "Sb", "Ga", "Sb", "Ga", "Sb", "Ga", "As", "Al", "As", "Ga", "Sb", "Ga", "As", "Ga", "Sb", "Ga", "Sb", "Ga", "Sb", "Ga", "Sb", "Ga", "Sb", "Ga", "Sb", "Al", "Sb", "Ga", "As", "Ga", "As"], "positions_A": [[0.0, 0.008, 1.057], [0.0, 1.463, 3.172], [2.081, 2.95, 3.172], [2.081, 4.406, 1.057], [0.0, 0.008, 5.286], [0.0, 1.463, 7.4], [2.081, 2.95, 7.4], [2.081, 4.406, 5.286], [0.0, 0.008, 9.515], [0.0, 1.463, 11.629], [2.081, 2.95, 11.629], [2.081, 4.406, 9.515], [0.0, 0.008, 13.743], [0.0, 1.463, 15.858], [2.081, 2.95, 15.858], [2.081, 4.406, 13.743], [0.0, 5.893, 1.057], [0.0, 7.348, 3.172], [2.081, 8.835, 3.172], [2.081, 10.291, 1.057], [0.0, 5.893, 5.286], [0.0, 7.348, 7.4], [2.081, 8.835, 7.4], [2.081, 10.291, 5.286], [0.0, 5.893, 9.515], [0.0, 7.348, 11.629], [2.081, 8.835, 11.629], [2.081, 10.291, 9.515], [0.0, 5.893, 13.743], [0.0, 7.348, 15.858], [2.081, 8.835, 15.858], [2.081, 10.291, 13.743], [4.161, 0.008, 1.057], [4.161, 1.463, 3.172], [6.242, 2.95, 3.172], [6.242, 4.406, 1.057], [4.161, 0.008, 5.286], [4.161, 1.463, 7.4], [6.242, 2.95, 7.4], [6.242, 4.406, 5.286], [4.161, 0.008, 9.515], [4.161, 1.463, 11.629], [6.242, 2.95, 11.629], [6.242, 4.406, 9.515], [4.161, 0.008, 13.743], [4.161, 1.463, 15.858], [6.242, 2.95, 15.858], [6.242, 4.406, 13.743], [4.161, 5.893, 1.057], [4.161, 7.348, 3.172], [6.242, 8.835, 3.172], [6.242, 10.291, 1.057], [4.161, 5.893, 5.286], [4.161, 7.348, 7.4], [6.242, 8.835, 7.4], [6.242, 10.291, 5.286], [4.161, 5.893, 9.515], [4.161, 7.348, 11.629], [6.242, 8.835, 11.629], [6.242, 10.291, 9.515], [4.161, 5.893, 13.743], [4.161, 7.348, 15.858], [6.242, 8.835, 15.858], [6.242, 10.291, 13.743], [0.008, 0.021, 17.969], [0.003, 1.475, 20.164], [2.089, 3.062, 20.237], [2.069, 4.465, 17.964], [8.227, 11.679, 22.269], [0.008, 1.475, 24.338], [2.075, 3.044, 24.258], [2.063, 4.494, 22.266], [0.002, 6.092, 17.981], [0.0, 7.337, 20.158], [1.986, 8.757, 20.121], [2.064, 10.2, 17.959], [0.075, 5.961, 22.26], [0.002, 7.341, 24.346], [2.079, 8.681, 24.363], [2.07, 10.221, 22.26], [4.145, 11.752, 17.985], [4.161, 1.453, 20.156], [6.234, 3.007, 20.113], [6.263, 4.484, 17.962], [4.269, 11.644, 22.254], [4.159, 1.454, 24.348], [6.249, 2.983, 24.376], [6.239, 4.48, 22.261], [4.168, 5.994, 17.875], [4.157, 7.34, 20.138], [6.346, 8.806, 20.235], [6.25, 10.203, 17.965], [4.063, 5.907, 22.334], [4.159, 7.345, 24.34], [6.247, 8.734, 24.277], [6.266, 10.2, 22.269], [0.008, 0.021, 26.502], [0.003, 1.475, 28.697], [2.089, 3.062, 28.77], [2.069, 4.465, 26.497], [8.227, 11.679, 30.802], [0.008, 1.475, 32.871], [2.075, 3.044, 32.791], [2.063, 4.494, 30.799], [0.002, 6.092, 26.514], [0.0, 7.337, 28.69], [1.986, 8.757, 28.654], [2.064, 10.2, 26.492], [0.075, 5.961, 30.792], [0.002, 7.341, 32.879], [2.079, 8.681, 32.896], [2.07, 10.221, 30.793], [4.145, 11.752, 26.518], [4.161, 1.453, 28.689], [6.234, 3.007, 28.646], [6.263, 4.484, 26.495], [4.269, 11.644, 30.787], [4.159, 1.454, 32.881], [6.249, 2.983, 32.909], [6.239, 4.48, 30.794], [4.168, 5.994, 26.408], [4.157, 7.34, 28.671], [6.346, 8.806, 28.768], [6.25, 10.203, 26.498], [4.063, 5.907, 30.867], [4.159, 7.345, 32.873], [6.247, 8.734, 32.81], [6.266, 10.2, 30.802]]}, "superlattice_after_relaxing": {"cell_A": [[8.323, 0.0, 0.0], [0.0, 11.77, 0.0], [0.0, 0.0, 33.981]], "symbols": ["Mg", "Se", "Mg", "Se", "Mg", "Se", "Mg", "Se", "Mg", "Se", "Mg", "Se", "Mg", "Se", "Mg", "Se", "Mg", "Se", "Mg", "Se", "Mg", "Se", "Mg", "Se", "Mg", "Se", "Mg", "Se", "Mg", "Se", "Mg", "Se", "Mg", "Se", "Mg", "Se", "Mg", "Se", "Mg", "Se", "Mg", "Se", "Mg", "Se", "Mg", "Se", "Mg", "Se", "Mg", "Se", "Mg", "Se", "Mg", "Se", "Mg", "Se", "Mg", "Se", "Mg", "Se", "Mg", "Se", "Mg", "Se", "Al", "Sb", "Ga", "Sb", "Ga", "Sb", "Ga", "As", "Al", "As", "Ga", "Sb", "Ga", "As", "Ga", "Sb", "Ga", "Sb", "Ga", "Sb", "Ga", "Sb", "Ga", "Sb", "Ga", "Sb", "Al", "Sb", "Ga", "As", "Ga", "As", "Al", "Sb", "Ga", "Sb", "Ga", "Sb", "Ga", "As", "Al", "As", "Ga", "Sb", "Ga", "As", "Ga", "Sb", "Ga", "Sb", "Ga", "Sb", "Ga", "Sb", "Ga", "Sb", "Ga", "Sb", "Al", "Sb", "Ga", "As", "Ga", "As"], "positions_A": [[0.008, -0.212, 1.167], [0.006, 1.315, 3.215], [2.081, 2.813, 3.069], [2.084, 4.36, 0.968], [0.002, -0.149, 5.304], [0.003, 1.306, 7.401], [2.082, 2.792, 7.348], [2.081, 4.231, 5.223], [0.002, -0.162, 9.493], [0.002, 1.297, 11.599], [2.082, 2.787, 11.569], [2.081, 4.244, 9.464], [0.001, -0.189, 13.685], [0.002, 1.348, 15.767], [2.097, 2.839, 15.817], [2.081, 4.243, 13.676], [-0.001, 5.866, 0.959], [-0.003, 7.176, 3.173], [2.081, 8.63, 3.198], [2.083, 10.065, 1.077], [0.001, 5.717, 5.271], [0.001, 7.178, 7.381], [2.081, 8.664, 7.361], [2.081, 10.135, 5.269], [0.002, 5.733, 9.5], [0.001, 7.168, 11.634], [2.082, 8.65, 11.544], [2.081, 10.123, 9.461], [-0.001, 5.713, 13.76], [0.001, 7.22, 15.89], [2.102, 8.681, 15.719], [2.087, 10.127, 13.62], [4.152, -0.192, 1.133], [4.157, 1.313, 3.2], [6.242, 2.793, 3.141], [6.24, 4.368, 1.094], [4.162, -0.148, 5.296], [4.162, 1.304, 7.4], [6.244, 2.785, 7.366], [6.244, 4.234, 5.261], [4.163, -0.161, 9.498], [4.162, 1.298, 11.608], [6.244, 2.779, 11.55], [6.245, 4.249, 9.463], [4.162, -0.165, 13.718], [4.156, 1.313, 15.835], [6.222, 2.819, 15.75], [6.243, 4.246, 13.637], [4.164, 5.87, 0.995], [4.166, 7.181, 3.198], [6.243, 8.65, 3.132], [6.239, 10.078, 0.977], [4.163, 5.711, 5.28], [4.164, 7.182, 7.377], [6.244, 8.67, 7.346], [6.244, 10.131, 5.235], [4.163, 5.727, 9.483], [4.163, 7.173, 11.597], [6.243, 8.657, 11.563], [6.244, 10.119, 9.463], [4.163, 5.713, 13.707], [4.167, 7.191, 15.814], [6.227, 8.708, 15.795], [6.238, 10.121, 13.66], [0.007, 0.192, 17.927], [0.008, 1.646, 20.145], [2.079, 3.24, 20.339], [2.039, 4.508, 18.038], [8.226, 11.839, 22.25], [0.006, 1.642, 24.333], [2.072, 3.216, 24.315], [2.063, 4.681, 22.34], [-0.004, 6.13, 18.134], [-0.005, 7.522, 20.193], [1.978, 8.958, 20.104], [2.041, 10.352, 17.898], [0.074, 6.144, 22.297], [0.0, 7.525, 24.378], [2.078, 8.866, 24.405], [2.071, 10.381, 22.279], [4.143, 11.851, 18.053], [4.157, 1.647, 20.165], [6.244, 3.185, 20.155], [6.288, 4.515, 17.923], [4.266, 11.813, 22.247], [4.158, 1.629, 24.349], [6.25, 3.159, 24.419], [6.238, 4.661, 22.301], [4.168, 5.97, 18.045], [4.158, 7.533, 20.152], [6.35, 9.008, 20.275], [6.273, 10.369, 18.011], [4.063, 6.098, 22.36], [4.158, 7.527, 24.374], [6.245, 8.914, 24.333], [6.261, 10.368, 22.321], [0.007, 0.205, 26.517], [0.001, 1.648, 28.726], [2.088, 3.232, 28.816], [2.064, 4.638, 26.548], [8.22, 11.897, 30.865], [0.01, 1.556, 33.031], [2.068, 3.11, 32.746], [2.057, 4.67, 30.839], [0.001, 6.267, 26.53], [-0.001, 7.525, 28.688], [1.99, 8.942, 28.72], [2.062, 10.382, 26.542], [0.076, 6.156, 30.77], [0.001, 7.451, 32.863], [2.08, 8.778, 32.885], [2.067, 10.428, 30.862], [4.141, 11.935, 26.523], [4.161, 1.628, 28.699], [6.234, 3.181, 28.714], [6.264, 4.655, 26.549], [4.271, 11.855, 30.815], [4.153, 1.562, 32.969], [6.252, 3.066, 32.943], [6.249, 4.652, 30.875], [4.166, 6.165, 26.433], [4.16, 7.514, 28.694], [6.344, 8.991, 28.811], [6.248, 10.39, 26.544], [4.065, 6.085, 30.889], [4.162, 7.459, 32.918], [6.245, 8.809, 32.751], [6.266, 10.397, 30.846]]}, "run_times": ["r²SCAN+rVV10 relaxation of a strained layer in VASP, 2 runs (4 to 32 atoms): 126 to 1,698 s each on 16 vCPUs (AMD EPYC, Intel Xeon).", "r²SCAN and HSE06 levels of a strained layer in VASP, 2 runs (4 to 32 atoms): 70 to 2,567 s each on 16 vCPUs (AMD EPYC, Intel Xeon).", "r²SCAN levels of a strained layer, without and with spin–orbit coupling, in VASP, 2 runs (4 to 32 atoms): 43 to 992 s each on 16 vCPUs (AMD EPYC, Intel Xeon).", "r²SCAN relaxation of the superlattice in VASP (128 atoms): 3,578 s on 60 vCPUs (AMD EPYC)."]}